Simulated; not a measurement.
{"formula": "FeC4O4·2H2O", "space_group": "R-3", "property": "infrared spectrum", "method": {"name": "r²SCAN+U+rVV10 (U = 2.5 eV on Fe), from the harmonic vibrations at Γ and the Born charges, with those charges from Berry phases, and with the electronic permittivity in HSE06", "program": "dft", "known_error": "In our tests of r²SCAN on 200 measured infrared and Raman lines of 41 crystals, half of the frequencies were within 1.6% and nine in ten within 7%, soft ones worst, but no intensity was compared with a measurement; none of those tests was on a magnet."}, "notes": ["In our tests HSE06's electronic permittivity was 5% below the measured one in MnO, and 7 to 25% below PBEsol+U's in four oxides.", "By symmetry, the optical modes are 21Ag + 21Eg, seen in Raman spectra alone; and 23Au + 23Eu, seen in infrared spectra alone.", "Only a few kinds of bond are examined in naming a mode's motion, so it may also stretch others.", "The magnetic order has less symmetry than the atoms, and the modes are averaged over its domains, so any splitting that it causes is left out.", "The lines are at their harmonic, transverse frequencies. Stability away from Γ wasn't calculated. Intensities are areas, averaged over directions and for a mole of the formula as it's written. A relative one has the largest as 100, and is null where symmetry forbids the line. Brackets give the direction of the field that is absorbed. Only the main shares of the kinetic energy are given.", "Harmonic stretches of bonds to H lie several per cent above the real ones.", "The remaining notes are on the crystal's structure and ground state.", "In our tests on oxides, the gap in r²SCAN with a U missed measured ones by 0.5 eV on average, and was about as often too wide as too narrow.", "r²SCAN+U+rVV10 can choose the wrong magnetic order, or give one to a crystal that really has none."], "caution": "The crystal's structure or ground state is in some doubt; see the notes after the results.", "values": {"infrared_active_lines": 46, "strongest_line_cm-1": 1551, "its_intensity_km_per_mol": 4288, "total_intensity_km_per_mol": 15684, "highest_polar_longitudinal_frequency_cm-1": 3419, "lines": [{"frequency_cm-1": 43, "symmetry": "Eg", "relative_intensity": null, "raman_active": true, "kinetic_energy": "O 87%", "motion": "turns C₄O₄ groups"}, {"frequency_cm-1": 65, "symmetry": "Au (∥ c)", "relative_intensity": 0, "raman_active": false, "kinetic_energy": "O 49%, C 30%, Fe 19%", "motion": "shifts C₄O₄ groups"}, {"frequency_cm-1": 65, "symmetry": "Eu (⊥ c)", "relative_intensity": 0, "raman_active": false, "kinetic_energy": "O 46%, Fe 28%, C 25%"}, {"frequency_cm-1": 69, "symmetry": "Ag", "relative_intensity": null, "raman_active": true, "kinetic_energy": "O 87%", "motion": "turns C₄O₄ groups"}, {"frequency_cm-1": 83, "symmetry": "Au (∥ c)", "relative_intensity": 0, "raman_active": false, "kinetic_energy": "C 42%, O 40%, Fe 17%", "motion": "shifts C₄O₄ groups"}, {"frequency_cm-1": 92, "symmetry": "Eu (⊥ c)", "relative_intensity": 0, "raman_active": false, "kinetic_energy": "C 46%, O 43%", "motion": "shifts C₄O₄ groups"}, {"frequency_cm-1": 126, "symmetry": "Au (∥ c)", "relative_intensity": 0, "raman_active": false, "kinetic_energy": "O 47%, Fe 44%"}, {"frequency_cm-1": 133, "symmetry": "Eu (⊥ c)", "relative_intensity": 0, "raman_active": false, "kinetic_energy": "Fe 46%, O 41%"}, {"frequency_cm-1": 134, "symmetry": "Eg", "relative_intensity": null, "raman_active": true, "kinetic_energy": "O 92%", "motion": "shifts H₂O groups"}, {"frequency_cm-1": 135, "symmetry": "Ag", "relative_intensity": null, "raman_active": true, "kinetic_energy": "O 87%", "motion": "turns C₄O₄ groups"}, {"frequency_cm-1": 148, "symmetry": "Eg", "relative_intensity": null, "raman_active": true, "kinetic_energy": "O 88%", "motion": "turns C₄O₄ groups"}, {"frequency_cm-1": 153, "symmetry": "Ag", "relative_intensity": null, "raman_active": true, "kinetic_energy": "O 91%", "motion": "shifts H₂O groups"}, {"frequency_cm-1": 160, "symmetry": "Eu (⊥ c)", "relative_intensity": 0, "raman_active": false, "kinetic_energy": "O 75%", "motion": "bends C₄O₄ groups"}, {"frequency_cm-1": 164, "symmetry": "Au (∥ c)", "relative_intensity": 0, "raman_active": false, "kinetic_energy": "O 59%, Fe 32%"}, {"frequency_cm-1": 180, "symmetry": "Eu (⊥ c)", "relative_intensity": 0, "raman_active": false, "kinetic_energy": "O 53%, Fe 29%"}, {"frequency_cm-1": 184, "symmetry": "Eg", "relative_intensity": null, "raman_active": true, "kinetic_energy": "O 87%"}, {"frequency_cm-1": 194, "symmetry": "Au (∥ c)", "relative_intensity": 0, "raman_active": false, "kinetic_energy": "O 42%, Fe 41%"}, {"frequency_cm-1": 200, "symmetry": "Ag", "relative_intensity": null, "raman_active": true, "kinetic_energy": "O 89%", "motion": "shifts H₂O groups"}, {"frequency_cm-1": 205, "symmetry": "Au (∥ c)", "relative_intensity": 0, "raman_active": false, "kinetic_energy": "O 75%"}, {"frequency_cm-1": 206, "symmetry": "Eu (⊥ c)", "relative_intensity": 0, "raman_active": false, "kinetic_energy": "O 48%, Fe 42%"}, {"frequency_cm-1": 223, "symmetry": "Ag", "relative_intensity": null, "raman_active": true, "kinetic_energy": "O 85%", "motion": "turns C₄O₄ groups"}, {"frequency_cm-1": 225, "symmetry": "Au (∥ c)", "relative_intensity": 0, "raman_active": false, "kinetic_energy": "O 47%, C 31%, Fe 19%"}, {"frequency_cm-1": 230, "symmetry": "Eu (⊥ c)", "relative_intensity": 3, "raman_active": false, "kinetic_energy": "Fe 41%, O 36%, C 23%"}, {"frequency_cm-1": 243, "symmetry": "Au (∥ c)", "relative_intensity": 0, "raman_active": false, "kinetic_energy": "O 45%, Fe 31%, C 22%"}, {"frequency_cm-1": 246, "symmetry": "Eg", "relative_intensity": null, "raman_active": true, "kinetic_energy": "O 85%"}, {"frequency_cm-1": 246, "symmetry": "Eu (⊥ c)", "relative_intensity": 2, "raman_active": false, "kinetic_energy": "O 61%, C 27%"}, {"frequency_cm-1": 262, "symmetry": "Eu (⊥ c)", "relative_intensity": 1, "raman_active": false, "kinetic_energy": "O 63%, C 18%"}, {"frequency_cm-1": 267, "symmetry": "Au (∥ c)", "relative_intensity": 4, "raman_active": false, "kinetic_energy": "O 60%, C 19%, Fe 18%"}, {"frequency_cm-1": 356, "symmetry": "Ag", "relative_intensity": null, "raman_active": true, "kinetic_energy": "O 95%", "motion": "bends C₄O₄ groups"}, {"frequency_cm-1": 370, "symmetry": "Eg", "relative_intensity": null, "raman_active": true, "kinetic_energy": "O 92%", "motion": "shifts H₂O groups"}, {"frequency_cm-1": 391, "symmetry": "Au (∥ c)", "relative_intensity": 0, "raman_active": false, "kinetic_energy": "O 75%", "motion": "bends C₄O₄ groups"}, {"frequency_cm-1": 399, "symmetry": "Eg", "relative_intensity": null, "raman_active": true, "kinetic_energy": "O 94%", "motion": "bends C₄O₄ groups"}, {"frequency_cm-1": 400, "symmetry": "Eu (⊥ c)", "relative_intensity": 2, "raman_active": false, "kinetic_energy": "O 74%", "motion": "bends C₄O₄ groups"}, {"frequency_cm-1": 405, "symmetry": "Eu (⊥ c)", "relative_intensity": 2, "raman_active": false, "kinetic_energy": "O 83%", "motion": "bends C₄O₄ groups"}, {"frequency_cm-1": 411, "symmetry": "Ag", "relative_intensity": null, "raman_active": true, "kinetic_energy": "O 89%", "motion": "shifts H₂O groups"}, {"frequency_cm-1": 413, "symmetry": "Au (∥ c)", "relative_intensity": 1, "raman_active": false, "kinetic_energy": "O 84%", "motion": "bends C₄O₄ groups"}, {"frequency_cm-1": 455, "symmetry": "Au (∥ c)", "relative_intensity": 1, "raman_active": false, "kinetic_energy": "O 73%, Fe 19%", "motion": "stretches Fe–O"}, {"frequency_cm-1": 457, "symmetry": "Eu (⊥ c)", "relative_intensity": 1, "raman_active": false, "kinetic_energy": "O 73%, Fe 19%", "motion": "stretches Fe–O"}, {"frequency_cm-1": 614, "symmetry": "Eg", "relative_intensity": null, "raman_active": true, "kinetic_energy": "H 71%, C 26%", "motion": "turns H₂O groups"}, {"frequency_cm-1": 629, "symmetry": "Eu (⊥ c)", "relative_intensity": 6, "raman_active": false, "kinetic_energy": "H 94%", "motion": "turns H₂O groups"}, {"frequency_cm-1": 637, "symmetry": "Eg", "relative_intensity": null, "raman_active": true, "kinetic_energy": "C 77%", "motion": "bends C₄O₄ groups"}, {"frequency_cm-1": 639, "symmetry": "Ag", "relative_intensity": null, "raman_active": true, "kinetic_energy": "C 76%", "motion": "bends C₄O₄ groups"}, {"frequency_cm-1": 640, "symmetry": "Ag", "relative_intensity": null, "raman_active": true, "kinetic_energy": "C 85%", "motion": "bends C₄O₄ groups"}, {"frequency_cm-1": 651, "symmetry": "Eg", "relative_intensity": null, "raman_active": true, "kinetic_energy": "C 59%, H 24%, O 17%", "motion": "bends C₄O₄ groups"}, {"frequency_cm-1": 656, "symmetry": "Ag", "relative_intensity": null, "raman_active": true, "kinetic_energy": "O 61%, C 29%", "motion": "bends C₄O₄ groups"}, {"frequency_cm-1": 659, "symmetry": "Eg", "relative_intensity": null, "raman_active": true, "kinetic_energy": "O 56%, C 32%", "motion": "bends C₄O₄ groups"}, {"frequency_cm-1": 665, "symmetry": "Au (∥ c)", "relative_intensity": 9, "raman_active": false, "kinetic_energy": "H 90%", "motion": "turns H₂O groups"}, {"frequency_cm-1": 687, "symmetry": "Ag", "relative_intensity": null, "raman_active": true, "kinetic_energy": "H 76%", "motion": "turns H₂O groups"}, {"frequency_cm-1": 717, "symmetry": "Eg", "relative_intensity": null, "raman_active": true, "kinetic_energy": "H 54%, O 34%", "motion": "turns H₂O groups"}, {"frequency_cm-1": 738, "symmetry": "Ag", "relative_intensity": null, "raman_active": true, "kinetic_energy": "O 65%, C 19%, H 16%", "motion": "stretches C–C symmetrically"}, {"frequency_cm-1": 742, "symmetry": "Au (∥ c)", "relative_intensity": 0, "raman_active": false, "kinetic_energy": "H 92%", "motion": "turns H₂O groups"}, {"frequency_cm-1": 747, "symmetry": "Eg", "relative_intensity": null, "raman_active": true, "kinetic_energy": "O 55%, H 29%, C 16%", "motion": "stretches C–C symmetrically"}, {"frequency_cm-1": 751, "symmetry": "Eu (⊥ c)", "relative_intensity": 13, "raman_active": false, "kinetic_energy": "H 90%", "motion": "turns H₂O groups"}, {"frequency_cm-1": 791, "symmetry": "Eu (⊥ c)", "relative_intensity": 0, "raman_active": false, "kinetic_energy": "C 94%", "motion": "bends C₄O₄ groups"}, {"frequency_cm-1": 791, "symmetry": "Au (∥ c)", "relative_intensity": 0, "raman_active": false, "kinetic_energy": "C 94%", "motion": "bends C₄O₄ groups"}, {"frequency_cm-1": 813, "symmetry": "Ag", "relative_intensity": null, "raman_active": true, "kinetic_energy": "H 69%, O 17%", "motion": "turns H₂O groups"}, {"frequency_cm-1": 827, "symmetry": "Eg", "relative_intensity": null, "raman_active": true, "kinetic_energy": "H 57%, C 31%", "motion": "turns H₂O groups"}, {"frequency_cm-1": 838, "symmetry": "Ag", "relative_intensity": null, "raman_active": true, "kinetic_energy": "H 78%", "motion": "turns H₂O groups"}, {"frequency_cm-1": 847, "symmetry": "Eu (⊥ c)", "relative_intensity": 5, "raman_active": false, "kinetic_energy": "H 91%", "motion": "turns H₂O groups"}, {"frequency_cm-1": 859, "symmetry": "Au (∥ c)", "relative_intensity": 8, "raman_active": false, "kinetic_energy": "H 91%", "motion": "turns H₂O groups"}, {"frequency_cm-1": 877, "symmetry": "Ag", "relative_intensity": null, "raman_active": true, "kinetic_energy": "C 62%, H 21%, O 17%", "motion": "bends C₄O₄ groups"}, {"frequency_cm-1": 882, "symmetry": "Eg", "relative_intensity": null, "raman_active": true, "kinetic_energy": "C 55%, H 28%, O 18%", "motion": "bends C₄O₄ groups"}, {"frequency_cm-1": 1113, "symmetry": "Au (∥ c)", "relative_intensity": 0, "raman_active": false, "kinetic_energy": "C 68%, O 31%", "motion": "stretches C–C"}, {"frequency_cm-1": 1114, "symmetry": "Eu (⊥ c)", "relative_intensity": 1, "raman_active": false, "kinetic_energy": "C 69%, O 31%", "motion": "stretches C–C"}, {"frequency_cm-1": 1115, "symmetry": "Eu (⊥ c)", "relative_intensity": 0, "raman_active": false, "kinetic_energy": "C 68%, O 31%", "motion": "stretches C–C"}, {"frequency_cm-1": 1116, "symmetry": "Au (∥ c)", "relative_intensity": 0, "raman_active": false, "kinetic_energy": "C 69%, O 30%", "motion": "stretches C–C"}, {"frequency_cm-1": 1116, "symmetry": "Ag", "relative_intensity": null, "raman_active": true, "kinetic_energy": "C 98%", "motion": "stretches C–C antisymmetrically"}, {"frequency_cm-1": 1117, "symmetry": "Eg", "relative_intensity": null, "raman_active": true, "kinetic_energy": "C 99%", "motion": "stretches C–C antisymmetrically"}, {"frequency_cm-1": 1533, "symmetry": "Au (∥ c)", "relative_intensity": 1, "raman_active": false, "kinetic_energy": "C 72%, O 26%", "motion": "stretches C–O"}, {"frequency_cm-1": 1536, "symmetry": "Eu (⊥ c)", "relative_intensity": 0, "raman_active": false, "kinetic_energy": "C 73%, O 26%", "motion": "stretches C–O"}, {"frequency_cm-1": 1551, "symmetry": "Eu (⊥ c)", "relative_intensity": 100, "raman_active": false, "kinetic_energy": "C 71%, O 26%", "motion": "stretches C–O"}, {"frequency_cm-1": 1554, "symmetry": "Au (∥ c)", "relative_intensity": 46, "raman_active": false, "kinetic_energy": "C 72%, O 26%", "motion": "stretches C–O"}, {"frequency_cm-1": 1604, "symmetry": "Ag", "relative_intensity": null, "raman_active": true, "kinetic_energy": "C 72%, O 26%", "motion": "stretches C–O"}, {"frequency_cm-1": 1623, "symmetry": "Eg", "relative_intensity": null, "raman_active": true, "kinetic_energy": "C 62%, O 24%", "motion": "stretches C–O"}, {"frequency_cm-1": 1630, "symmetry": "Ag", "relative_intensity": null, "raman_active": true, "kinetic_energy": "H 92%", "motion": "bends H₂O groups"}, {"frequency_cm-1": 1633, "symmetry": "Eu (⊥ c)", "relative_intensity": 0, "raman_active": false, "kinetic_energy": "H 90%", "motion": "bends H₂O groups"}, {"frequency_cm-1": 1652, "symmetry": "Eg", "relative_intensity": null, "raman_active": true, "kinetic_energy": "H 81%", "motion": "bends H₂O groups"}, {"frequency_cm-1": 1668, "symmetry": "Au (∥ c)", "relative_intensity": 0, "raman_active": false, "kinetic_energy": "H 91%", "motion": "bends H₂O groups"}, {"frequency_cm-1": 1818, "symmetry": "Eg", "relative_intensity": null, "raman_active": true, "kinetic_energy": "C 77%, O 23%", "motion": "stretches C–O"}, {"frequency_cm-1": 1824, "symmetry": "Ag", "relative_intensity": null, "raman_active": true, "kinetic_energy": "C 77%, O 23%", "motion": "stretches C–O"}, {"frequency_cm-1": 3342, "symmetry": "Au (∥ c)", "relative_intensity": 2, "raman_active": false, "kinetic_energy": "H 96%", "motion": "stretches O–H symmetrically"}, {"frequency_cm-1": 3342, "symmetry": "Ag", "relative_intensity": null, "raman_active": true, "kinetic_energy": "H 96%", "motion": "stretches O–H symmetrically"}, {"frequency_cm-1": 3343, "symmetry": "Eu (⊥ c)", "relative_intensity": 40, "raman_active": false, "kinetic_energy": "H 96%", "motion": "stretches O–H symmetrically"}, {"frequency_cm-1": 3349, "symmetry": "Eg", "relative_intensity": null, "raman_active": true, "kinetic_energy": "H 96%", "motion": "stretches O–H symmetrically"}, {"frequency_cm-1": 3364, "symmetry": "Eu (⊥ c)", "relative_intensity": 38, "raman_active": false, "kinetic_energy": "H 92%", "motion": "stretches O–H antisymmetrically"}, {"frequency_cm-1": 3365, "symmetry": "Ag", "relative_intensity": null, "raman_active": true, "kinetic_energy": "H 92%", "motion": "stretches O–H antisymmetrically"}, {"frequency_cm-1": 3365, "symmetry": "Au (∥ c)", "relative_intensity": 75, "raman_active": false, "kinetic_energy": "H 92%", "motion": "stretches O–H antisymmetrically"}, {"frequency_cm-1": 3398, "symmetry": "Eg", "relative_intensity": null, "raman_active": true, "kinetic_energy": "H 92%", "motion": "stretches O–H antisymmetrically"}]}, "structure": {"cell": {"a": 11.507, "c": 14.278}, "sites": [["Fe", "9d", 0.5, 0, 0.5], ["H", "18f", 0.0239, 0.2267, 0.039], ["H", "18f", 0.0626, 0.1718, 0.1297], ["C", "18f", 0.0296, 0.4324, 0.9791], ["C", "18f", 0.0571, 0.5647, 0.9468], ["O", "18f", 0.0125, 0.8336, 0.9067], ["O", "18f", 0.0168, 0.6184, 0.3785], ["O", "18f", 0.0251, 0.8187, 0.2156]], "relaxed_in": "r²SCAN+U+rVV10 (U = 2.5 eV on Fe)", "starting_structure": "a measured one from the Crystallography Open Database"}, "ground_state": {"method": "r²SCAN+U+rVV10", "program": "dft", "energy_above_hull_meV_per_atom": 213, "magnetic_order": "ferrimagnetic", "kind_of_order_is_decided_in_this_method": false}, "notes_on_the_results": {"notes": ["The Born charges, as means over directions and each element's atoms, are 2.31 for Fe, 0.68 for H, 0.88 for C and −1.42 for O. A line's dipole needn't follow from the mean Born charges, since their principal values run from 1.66 to 2.78 for Fe, from 0.29 to 1.34 for H, from −0.90 to 3.41 for C and from −3.27 to −0.48 for O.", "The remaining notes are on the crystal's structure and ground state.", "The magnetic order is undecided, since the lowest states are too close to rank with confidence.", "The gap depends on the order: in r²SCAN+U+rVV10 and on the same k-points, another state, with opposed spins and no net moment, has a gap that is 0.18 eV wider."]}, "run_times": {"this_property": ["r²SCAN+U+rVV10 finite-difference Γ-point phonons with their ground state (45 atoms, 32 k-points, spin-polarised): 70 min on 16 vCPUs (AMD EPYC).", "r²SCAN+U+rVV10 single point with Berry-phase polarisation, 136 runs (45 atoms, 4×4×4 k-mesh, spin-polarised): 47 s to 5.2 min each on 16 vCPUs, summing to 3.7 h.", "HSE06 single point (45 atoms, 3×3×3 k-mesh, spin-polarised): 70 min on 16 vCPUs (AMD EPYC).", "HSE06 DFPT permittivity and Born charges with their ground state (45 atoms, 3×3×3 k-mesh, further k-points of its own for the field's response, spin-polarised): 31 min on 32 vCPUs (Intel Xeon).", "Together these used 114 vCPU-hours."]}}